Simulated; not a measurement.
{"material": "Cr(110) on Sc-ended ScB₂(11−21) (aluminium diboride structure)", "family": "metal films on borides", "design": {"metal": "Cr(110)", "substrate": "ScB2(11-21):Sc"}, "interface": "Cr(110) on Sc-ended ScB₂(11−21) (aluminium diboride structure)", "metal_structure": "bcc", "model": "A clean film on a clean face, at 0 K. It is strained to a common cell with at least six of its atoms to a layer, and never to a smaller one or a multiple of that, even where the two lattices match, so it usually meets the face at many different sites. The work of adhesion is the work to part them, or twice the metal's surface energy if that is less. The contact angle follows from it by the Young–Dupré equation.", "method": "r²SCAN+rVV10 with PAW at 450 eV, in our DFT code. The learned potential PET-MAD searched for the face's reconstruction and the film's placing, and DFT relaxed the lowest that it found, with the ceramic's lower half held and the film's outer layers rigid. There is no dipole correction. Each material's crystal and surface energy, and an insulator's band edges, were calculated once beforehand, and aren't among this design's timed runs.", "check_against_measurements": {"summary": "The work of adhesion was compared with published wetting, mostly read at second hand (Samsonov 1973, Passerone 2006 and 2007, and others). Nearly all is of liquid drops, whose works were divided by 0.78, the median ratio of the liquids' measured tensions to the calculated surface energies. On 18 pairs, changes were 1.21 J/m² off, against 1.36 for predicting none. All 18 were calculated to wet fully, though 13 were measured at over 90°, perhaps on oxidised faces. Each value is then twice the metal's surface energy, whatever the substrate. With one disputed pair, Cu on TiB₂, the method is no better than predicting no change. The height is unchecked. Those pairs are all on TiB₂, ZrB₂ and HfB₂, so the other borides are unchecked, as are films of Sb, Bi and compounds.", "properties": {"work of adhesion": {"bar": "missed, with an error in a change of 1.21 J/m² where at most 0.45 was allowed, and 55% of signs right where 80% were needed", "least_change_taken_as_resolved": "1.3 J/m²"}}}, "warnings": ["This face's ending names its highest atoms, or an ionic crystal's highest cation, which needn't make up its whole outer plane.", "This method makes chromium far too magnetic, with 2.4 to 2.8 μB inside test films and a lattice constant of 2.945 Å in our DFT code, and 2.7 μB and 2.950 Å for the crystal in VASP, against a measured 0.62 μB and 2.884 Å (as quoted by Harris-Lee et al. 2021, arXiv:2103.02532). Held nonmagnetic, in cells of other strains, its surface energy was a quarter higher, and its work to part about 0.1 J/m² higher on three oxides and 1.0 higher on one nitride. So its values needn't be real chromium's.", "The pair was screened for reactions by a potential with no spin, which can miss this metal's."], "work_of_adhesion_J_per_m2": 2.76, "work_to_part_J_per_m2": 2.76, "work_to_part_before_sides_relax_J_per_m2": 3.41, "work_to_part_by_PET_MAD_J_per_m2": 3.01, "given_back_as_sides_relax_J_per_m2": {"film": 0.42, "ceramic": 0.23}, "contact_angle_degrees": 97, "metal_surface_energy_J_per_m2": 3.13, "ceramic_surface_energy_mean_of_both_faces_J_per_m2": 3.21, "first_layer_above_highest_ceramic_atom_angstrom": 1.91, "first_layer_to_nearest_ceramic_atom": {"Cr–B": {"least_angstrom": 2.27, "mean_angstrom": 2.82, "film_atoms": 14, "film_atoms_near_the_least": 6, "near_means_within_angstrom": 0.35}, "Cr–Sc": {"least_angstrom": 2.36, "mean_angstrom": 2.76, "film_atoms": 14, "film_atoms_near_the_least": 6, "near_means_within_angstrom": 0.35}}, "in_the_top_angstrom_of_a_cell_of_the_bare_face": "1 Sc and 2 B", "area_angstrom2": 83.8, "film_principal_strains": [0.0346, -0.0569], "angle_as_laid_between_film_shortest_in_plane_bond_and_face_shortest_repeat_degrees": 14.4, "k_mesh": [3, 3, 1], "crystals": ["ScB₂ is indexed in P6/mmm, with a = 3.139 Å, c = 3.518 Å, as DFT relaxed it. It started from the Crystallography Open Database's entry 1510831, which PET-MAD relaxed first."], "structure_relaxed_by_PET_MAD": {"cell_angstrom": [[-1.556, 8.885, 0.0], [-9.43, 0.0, 0.0], [0.0, 0.0, 26.142]], "elements": ["B", "B", "B", "B", "B", "B", "B", "B", "Sc", "Sc", "Sc", "Sc", "B", "B", "B", "B", "B", "B", "B", "B", "Sc", "Sc", "Sc", "Sc", "B", "B", "B", "B", "B", "B", "B", "B", "Sc", "Sc", "Sc", "Sc", "B", "B", "B", "B", "B", "B", "B", "B", "Sc", "Sc", "Sc", "Sc", "B", "B", "B", "B", "B", "B", "B", "B", "Sc", "Sc", "Sc", "Sc", "B", "B", "B", "B", "B", "B", "B", "B", "Sc", "Sc", "Sc", "Sc", "Cr", "Cr", "Cr", "Cr", "Cr", "Cr", "Cr", "Cr", "Cr", "Cr", "Cr", "Cr", "Cr", "Cr", "Cr", "Cr", "Cr", "Cr", "Cr", "Cr", "Cr", "Cr", "Cr", "Cr", "Cr", "Cr", "Cr", "Cr", "Cr", "Cr", "Cr", "Cr", "Cr", "Cr", "Cr", "Cr", "Cr", "Cr", "Cr", "Cr", "Cr", "Cr", "Cr", "Cr", "Cr", "Cr", "Cr", "Cr", "Cr", "Cr", "Cr", "Cr", "Cr", "Cr", "Cr", "Cr"], "positions_angstrom": [[-4.25, 4.597, 5.5], [-1.115, 0.154, 5.5], [-8.965, 4.597, 5.5], [-5.83, 0.154, 5.5], [-6.5, 7.785, 5.5], [-3.365, 3.343, 5.5], [-1.785, 7.785, 5.5], [-8.08, 3.343, 5.5], [-6.717, 5.244, 5.827], [-3.581, 0.801, 5.827], [-2.002, 5.244, 5.827], [-8.296, 0.801, 5.827], [-5.496, 7.199, 6.68], [-2.361, 2.756, 6.68], [-10.211, 7.199, 6.68], [-7.076, 2.756, 6.68], [-4.466, 5.739, 6.68], [-1.33, 1.297, 6.68], [-9.18, 5.739, 6.68], [-6.045, 1.297, 6.68], [-3.173, 7.745, 7.423], [-9.467, 3.302, 7.423], [-7.888, 7.745, 7.423], [-4.752, 3.302, 7.423], [-3.388, 5.36, 8.109], [-0.253, 0.918, 8.109], [-8.103, 5.36, 8.109], [-4.968, 0.918, 8.109], [-5.492, 8.341, 8.108], [-2.356, 3.898, 8.108], [-10.207, 8.341, 8.108], [-7.071, 3.898, 8.108], [-5.76, 5.918, 8.812], [-2.624, 1.475, 8.812], [-1.045, 5.918, 8.812], [-7.34, 1.475, 8.812], [-4.454, 7.942, 9.542], [-1.313, 3.508, 9.562], [-9.169, 7.942, 9.542], [-6.028, 3.508, 9.562], [-3.413, 6.467, 9.553], [-9.706, 2.034, 9.535], [-8.128, 6.467, 9.553], [-4.991, 2.034, 9.535], [-2.114, 8.497, 10.24], [-8.398, 4.059, 10.255], [-6.829, 8.497, 10.24], [-3.684, 4.059, 10.255], [-7.108, 6.108, 10.979], [-3.94, 1.67, 10.929], [-2.393, 6.108, 10.979], [-8.656, 1.67, 10.929], [-6.03, 4.598, 10.98], [-2.896, 0.167, 10.938], [-1.315, 4.598, 10.98], [-7.611, 0.167, 10.938], [-4.78, 6.615, 11.801], [-1.584, 2.208, 11.778], [-9.495, 6.615, 11.801], [-6.299, 2.208, 11.778], [-3.473, 8.662, 12.384], [-9.654, 4.146, 12.589], [-8.188, 8.662, 12.384], [-4.939, 4.146, 12.589], [-2.467, 7.227, 12.455], [-8.663, 2.724, 12.32], [-7.182, 7.227, 12.455], [-3.948, 2.724, 12.32], [-7.31, 4.841, 12.944], [-4.248, 0.317, 12.882], [-2.595, 4.841, 12.944], [-8.963, 0.317, 12.882], [-4.435, 5.411, 14.565], [-2.016, 1.303, 14.566], [-1.554, 6.671, 14.626], [-6.232, 3.638, 14.812], [-4.519, 0.22, 15.087], [-8.929, 2.708, 14.438], [-8.404, 7.736, 14.406], [-3.688, 7.736, 14.406], [-1.517, 3.638, 14.812], [0.196, 0.22, 15.087], [-6.269, 6.671, 14.626], [-4.214, 2.708, 14.438], [-9.15, 5.411, 14.565], [-6.731, 1.303, 14.566], [-5.032, 7.15, 16.642], [-3.036, 3.346, 16.599], [-2.605, 8.392, 16.672], [-7.529, 5.879, 16.557], [-5.495, 2.086, 16.661], [-0.553, 4.629, 16.633], [-7.925, 0.827, 16.674], [-2.814, 5.879, 16.557], [-0.78, 2.086, 16.661], [-9.747, 7.15, 16.642], [-5.268, 4.629, 16.633], [-3.21, 0.827, 16.674], [-7.75, 3.346, 16.599], [-7.32, 8.392, 16.672], [-4.039, 5.246, 18.56], [-2.025, 1.438, 18.56], [-1.567, 6.516, 18.56], [-6.511, 3.977, 18.56], [-4.497, 0.169, 18.56], [-8.983, 2.708, 18.56], [-8.525, 7.785, 18.56], [-3.81, 7.785, 18.56], [-1.796, 3.977, 18.56], [0.218, 0.169, 18.56], [-6.282, 6.516, 18.56], [-4.268, 2.708, 18.56], [-8.754, 5.246, 18.56], [-6.74, 1.438, 18.56], [-5.046, 7.15, 20.642], [-3.032, 3.342, 20.642], [-2.574, 8.42, 20.642], [-7.518, 5.881, 20.642], [-5.504, 2.073, 20.642], [-0.56, 4.612, 20.642], [-7.976, 0.804, 20.642], [-2.803, 5.881, 20.642], [-0.789, 2.073, 20.642], [-9.761, 7.15, 20.642], [-5.275, 4.612, 20.642], [-3.261, 0.804, 20.642], [-7.747, 3.342, 20.642], [-7.289, 8.42, 20.642]]}, "structure_relaxed_by_DFT": {"cell_angstrom": [[-1.556, 8.885, 0.0], [-9.43, 0.0, 0.0], [0.0, 0.0, 26.142]], "elements": ["B", "B", "B", "B", "B", "B", "B", "B", "Sc", "Sc", "Sc", "Sc", "B", "B", "B", "B", "B", "B", "B", "B", "Sc", "Sc", "Sc", "Sc", "B", "B", "B", "B", "B", "B", "B", "B", "Sc", "Sc", "Sc", "Sc", "B", "B", "B", "B", "B", "B", "B", "B", "Sc", "Sc", "Sc", "Sc", "B", "B", "B", "B", "B", "B", "B", "B", "Sc", "Sc", "Sc", "Sc", "B", "B", "B", "B", "B", "B", "B", "B", "Sc", "Sc", "Sc", "Sc", "Cr", "Cr", "Cr", "Cr", "Cr", "Cr", "Cr", "Cr", "Cr", "Cr", "Cr", "Cr", "Cr", "Cr", "Cr", "Cr", "Cr", "Cr", "Cr", "Cr", "Cr", "Cr", "Cr", "Cr", "Cr", "Cr", "Cr", "Cr", "Cr", "Cr", "Cr", "Cr", "Cr", "Cr", "Cr", "Cr", "Cr", "Cr", "Cr", "Cr", "Cr", "Cr", "Cr", "Cr", "Cr", "Cr", "Cr", "Cr", "Cr", "Cr", "Cr", "Cr", "Cr", "Cr", "Cr", "Cr"], "positions_angstrom": [[-4.25, 4.597, 5.5], [-1.115, 0.154, 5.5], [-8.965, 4.597, 5.5], [-5.83, 0.154, 5.5], [-6.5, 7.785, 5.5], [-3.365, 3.343, 5.5], [-1.785, 7.785, 5.5], [-8.08, 3.343, 5.5], [-6.717, 5.244, 5.827], [-3.581, 0.801, 5.827], [-2.002, 5.244, 5.827], [-8.296, 0.801, 5.827], [-5.496, 7.199, 6.68], [-2.361, 2.756, 6.68], [-10.211, 7.199, 6.68], [-7.076, 2.756, 6.68], [-4.466, 5.739, 6.68], [-1.33, 1.297, 6.68], [-9.18, 5.739, 6.68], [-6.045, 1.297, 6.68], [-3.173, 7.745, 7.423], [-9.467, 3.302, 7.423], [-7.888, 7.745, 7.423], [-4.752, 3.302, 7.423], [-3.388, 5.36, 8.109], [-0.253, 0.918, 8.109], [-8.103, 5.36, 8.109], [-4.968, 0.918, 8.109], [-5.492, 8.341, 8.108], [-2.356, 3.898, 8.108], [-10.207, 8.341, 8.108], [-7.071, 3.898, 8.108], [-5.76, 5.918, 8.812], [-2.624, 1.475, 8.812], [-1.045, 5.918, 8.812], [-7.34, 1.475, 8.812], [-4.457, 7.942, 9.539], [-1.312, 3.501, 9.54], [-9.172, 7.942, 9.539], [-6.027, 3.501, 9.54], [-3.416, 6.468, 9.543], [-9.707, 2.022, 9.525], [-8.131, 6.468, 9.543], [-4.992, 2.022, 9.525], [-2.113, 8.496, 10.25], [-8.392, 4.055, 10.24], [-6.828, 8.496, 10.249], [-3.678, 4.055, 10.24], [-7.097, 6.108, 10.979], [-3.944, 1.645, 10.939], [-2.382, 6.108, 10.979], [-8.659, 1.645, 10.939], [-6.024, 4.604, 10.98], [-2.906, 0.162, 10.961], [-1.309, 4.604, 10.98], [-7.621, 0.162, 10.961], [-4.75, 6.634, 11.793], [-1.595, 2.2, 11.767], [-9.465, 6.634, 11.793], [-6.31, 2.2, 11.767], [-3.437, 8.652, 12.383], [-9.643, 4.163, 12.387], [-8.152, 8.652, 12.383], [-4.928, 4.163, 12.387], [-2.43, 7.226, 12.431], [-8.7, 2.75, 12.286], [-7.145, 7.226, 12.431], [-3.985, 2.75, 12.286], [-7.314, 4.796, 12.914], [-4.228, 0.349, 12.937], [-2.6, 4.796, 12.914], [-8.943, 0.349, 12.937], [-4.121, 5.31, 14.922], [-1.966, 1.422, 14.767], [-1.54, 6.64, 14.768], [-6.447, 3.947, 15.096], [-4.436, 0.22, 15.283], [-8.961, 2.787, 14.537], [-8.399, 7.8, 14.58], [-3.684, 7.8, 14.58], [-1.732, 3.947, 15.096], [0.279, 0.22, 15.283], [-6.255, 6.64, 14.768], [-4.246, 2.787, 14.537], [-8.836, 5.31, 14.922], [-6.681, 1.422, 14.767], [-4.988, 7.156, 17.004], [-3.017, 3.351, 16.984], [-2.55, 8.423, 17.029], [-7.484, 5.918, 16.976], [-5.468, 2.108, 17.021], [-0.521, 4.641, 17.019], [-7.901, 0.836, 17.04], [-2.769, 5.918, 16.976], [-0.753, 2.108, 17.021], [-9.703, 7.156, 17.004], [-5.236, 4.641, 17.019], [-3.186, 0.836, 17.04], [-7.732, 3.351, 16.984], [-7.265, 8.423, 17.029], [-4.0, 5.265, 19.099], [-1.986, 1.458, 19.099], [-1.528, 6.535, 19.099], [-6.472, 3.996, 19.099], [-4.458, 0.188, 19.099], [-8.944, 2.727, 19.099], [-8.486, 7.804, 19.099], [-3.771, 7.804, 19.099], [-1.757, 3.996, 19.099], [0.257, 0.188, 19.099], [-6.243, 6.535, 19.099], [-4.229, 2.727, 19.099], [-8.715, 5.266, 19.099], [-6.701, 1.458, 19.099], [-5.007, 7.169, 21.182], [-2.993, 3.362, 21.182], [-2.535, 8.439, 21.182], [-7.479, 5.9, 21.182], [-5.465, 2.092, 21.182], [-0.521, 4.631, 21.182], [-7.937, 0.823, 21.182], [-2.764, 5.9, 21.182], [-0.75, 2.092, 21.182], [-9.722, 7.169, 21.182], [-5.236, 4.631, 21.182], [-3.222, 0.823, 21.182], [-7.708, 3.362, 21.182], [-7.25, 8.439, 21.182]]}, "run_times": ["search of a film's placings with PET-MAD (128 atoms): 108 s on 16 vCPUs (AMD EPYC).", "r²SCAN+rVV10 relaxation of a slab in our DFT code (128 atoms): 1,091 s on 60 vCPUs (Intel Xeon).", "r²SCAN+rVV10 relaxation of a slab in our DFT code, 5 runs (56 to 72 atoms): 77 to 1,392 s each on 16 vCPUs (AMD EPYC, Intel Xeon)."]}